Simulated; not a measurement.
{"formula": "FeGeSbO6", "space_group": "P4_2nm", "property": "quasiparticle band gap", "method": {"name": "G₀W₀ from r²SCAN, without phonons or spin–orbit coupling, but for the values that name the coupling", "program": "VASP 6.6.1", "known_error": "In our tests on 16 magnetic insulators of 3d metals, G₀W₀ from r²SCAN missed the measured gap, mostly an optical one, by 0.35 eV on average and by 1.1 at worst, and was usually too narrow."}, "notes": ["The d orbitals of Fe are filled as in the ground state, but neither r²SCAN nor G₀W₀ has a U.", "Whether the gap is direct is judged in the zone of the magnetic cell, which is twice as large as the crystal's primitive cell and folds its bands.", "Excitations within a partly filled d shell can absorb light far below this gap.", "VASP gives the quasiparticle levels, in the ground state's magnetic order, and our own scripts extrapolate them in k-points and basis and interpolate them between k-points.", "The remaining notes are on the crystal's structure and ground state.", "r²SCAN+U can choose the wrong magnetic order, or give one to a crystal that really has none."], "caution": "Some of these results are doubtful; see the notes after them.", "structure": {"cell": {"a": 4.569, "c": 9.025}, "sites": [["Fe", "2a", 0, 0, 0], ["Ge", "2a", 0, 0, 0.3323], ["Sb", "2a", 0, 0, 0.6668], ["O", "4c", 0.1918, 0.1918, 0.1741], ["O", "4c", 0.1893, 0.1893, 0.4936], ["O", "4c", 0.2037, 0.2037, 0.8306]], "relaxed_in": "r²SCAN+U (U = 2.5 eV on Fe)", "starting_structure": "a guess, made by putting other elements into another crystal's structure, and relaxing or resizing it with learned potentials"}, "values": {"band_gap_eV": 3.42, "gap_type": "direct, or nearly so", "least_direct_gap_eV": 3.42, "numerical_error_eV": 0.28, "band_gap_with_spin_orbit_eV": 3.42, "band_gap_in_r²SCAN_eV": 1.69, "quasiparticle_weight_at_valence_top": 0.74, "quasiparticle_weight_at_conduction_bottom": 0.67}, "ground_state": {"method": "r²SCAN+U", "program": "our DFT code", "energy_above_hull_meV_per_atom": 8, "band_gap_eV": 2.44, "band_gap_with_spin_orbit_eV": 2.44, "magnetic_order": "antiferromagnetic"}, "notes_on_the_results": {"notes": ["Other k-points, in another valley or along a flat band, lie so near an edge in energy that whether the gap is direct is too close to tell.", "By their charge within the atoms' spheres, the states at the top are 57% O p and 28% Fe d, and those at the bottom 81% Fe d. In these runs r²SCAN's own gap is 1.69 eV. The electrons' permittivity ε∞, in the RPA on r²SCAN's orbitals, is 4.8 on the finest mesh. The quasiparticles' weights Z are 0.74 at the top and 0.67 at the bottom.", "Convergence: meshes of 8 and 12 k-points, with the screening and the empty bands cut off at 100 eV, put the two edge states 3.59 eV apart. Extrapolating the mesh changes that by −0.12 eV, and extrapolating the basis by −0.04 eV. These steps are numerical, and only their sum is G₀W₀'s gap. The basis's effect was found on a coarse mesh, in the chemical cell with parallel spins, with cutoffs of up to 320 eV, and carried to these states by a fit on their orbitals. The gap's numerical error is about ±0.28 eV, mostly from the k-mesh.", "With spin–orbit coupling and the spins along c, the gap is 3.42 eV. The shifts are those of like states in self-consistent r²SCAN+U, at the edges' k-points and others near them in energy. That run has a U of 4 eV, starts from the collinear filling of the d orbitals, and tries no other."]}, "run_times": {"this_property": ["Our DFT code, r²SCAN+U single point with band energies (36 atoms, 96 k-points, bands at 4 k-points, spin-polarised): 35 s on 16 vCPUs (Intel Xeon)."]}}